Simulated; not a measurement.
{"formula": "Si5O(PO4)6", "space_group": "R-3", "property": "phonon spectrum", "method": {"name": "harmonic phonons by finite displacements in r²SCAN", "program": "The DFT code for the forces and phonopy 4.13 for the interpolation, with our own scripts for the force constants and sums", "known_error": "In our tests of r²SCAN on insulators without moments, the highest optical frequency at Γ, without any longitudinal shift, was typically 1.3% from the measured one (91 crystals) and the entropy at 298 K 1.2% (62), with nine in ten within about 6 and 4%, but one soft polar mode was 30% too low."}, "notes": ["The force constants are from frozen waves at 4 distinct wavevectors, on a superlattice that is at least 15 Å across.", "The LO–TO splitting is from Born charges and ε∞ found by perturbation theory with r²SCAN.", "The sums over the modes are given whether or not the crystal survives to each temperature, and leave out anharmonicity and thermal expansion.", "An instability between the calculated wavevectors could be missed, as could a weak one to a uniform strain.", "The Debye temperature is that of a Debye spectrum with the same mean frequency, and can lie far from the usual one, which rests on the sound waves.", "The dispersion's lines are in the reciprocal axes of the conventional cell, and run from Γ up to the wave that doubles the primitive cell. A point with * is interpolated, which is least sure for the lowest branches, and can make a real mode imaginary. At ζ = 0 the longitudinal modes have their shift for that direction. Only the lowest and the highest modes are listed, and … stands for the rest.", "Wavevectors q are in the reciprocal axes of the conventional cell.", "The remaining notes are on the crystal's structure and ground state.", "The gap in r²SCAN is typically 20 to 30% too narrow, by our tests."], "structure": {"cell": {"a": 7.868, "c": 24.196}, "sites": [["Si", "3a", 0, 0, 0], ["Si", "6c", 0, 0, 0.1799], ["Si", "6c", 0, 0, 0.4342], ["P", "18f", 0.0191, 0.2856, 0.9075], ["O", "3b", 0, 0, 0.5], ["O", "18f", 0.0206, 0.8188, 0.4101], ["O", "18f", 0.0647, 0.2092, 0.9593], ["O", "18f", 0.0804, 0.8742, 0.7783], ["O", "18f", 0.0828, 0.87, 0.1374]], "relaxed_in": "r²SCAN", "starting_structure": "a calculated one from the Materials Project"}, "values": {"has_imaginary_modes": false, "highest_frequency_cm-1": 1337, "optical_frequencies_at_gamma_cm-1": [108, 108, 132, 132, 140, 155, 198, 198, 202, 212, 212, 215, 221, 221, 259, 259, 264, 268, 268, 272, 279, 286, 286, 313, 313, 318, 318, 335, 358, 358, 362, 366, 368, 368, 385, 397, 397, 401, 403, 403, 410, 414, 414, 429, 441, 455, 455, 469, 469, 492, 492, 493, 497, 497, 534, 534, 534, 535, 535, 555, 585, 591, 598, 598, 615, 629, 632, 632, 665, 665, 682, 704, 706, 706, 720, 792, 792, 801, 801, 810, 1019, 1019, 1021, 1021, 1080, 1080, 1080, 1093, 1098, 1098, 1124, 1133, 1133, 1147, 1159, 1159, 1159, 1161, 1161, 1187, 1187, 1224, 1241, 1304, 1324], "frequencies_at_zone_boundary_cm-1": {"q = (0, 0, 3/2)": [72, 72, 84, 117, 117, 145, 145, 166, 170, 170, 174, 198, 198, 213, 224, 240, 240, 251, 257, 257, 258, 267, 267, 277, 277, 284, 303, 307, 307, 331, 331, 334, 334, 335, 358, 380, 380, 385, 396, 396, 397, 397, 416, 420, 437, 440, 440, 456, 456, 472, 472, 488, 488, 491, 504, 509, 509, 511, 511, 542, 547, 547, 555, 568, 568, 589, 594, 624, 642, 642, 670, 679, 688, 688, 698, 698, 712, 714, 789, 789, 802, 802, 813, 1017, 1017, 1024, 1024, 1083, 1083, 1084, 1090, 1094, 1094, 1124, 1124, 1130, 1161, 1164, 1164, 1175, 1175, 1177, 1177, 1201, 1260, 1285, 1287, 1337], "q = (0, 1/2, 1)": [75, 106, 117, 123, 136, 140, 150, 154, 155, 164, 175, 175, 194, 202, 204, 220, 223, 232, 239, 240, 251, 257, 260, 282, 290, 293, 319, 321, 326, 334, 339, 352, 359, 370, 376, 377, 383, 389, 391, 400, 400, 410, 413, 420, 424, 429, 439, 441, 447, 456, 459, 462, 480, 482, 484, 510, 510, 524, 525, 542, 546, 554, 555, 570, 578, 601, 613, 618, 618, 642, 656, 673, 687, 697, 699, 706, 714, 733, 784, 786, 790, 801, 810, 1019, 1026, 1034, 1048, 1061, 1063, 1086, 1097, 1110, 1111, 1117, 1122, 1146, 1150, 1154, 1161, 1170, 1177, 1184, 1186, 1201, 1254, 1296, 1298, 1309], "q = (1/2, 0, 1/2)": [80, 92, 108, 116, 130, 132, 149, 152, 164, 164, 167, 180, 187, 194, 203, 215, 231, 232, 240, 247, 254, 258, 262, 278, 292, 311, 313, 325, 327, 334, 342, 360, 366, 370, 373, 377, 386, 394, 398, 398, 399, 403, 407, 410, 428, 436, 437, 440, 450, 450, 456, 459, 467, 474, 493, 508, 510, 519, 521, 542, 543, 554, 563, 578, 602, 603, 605, 620, 630, 640, 653, 659, 674, 687, 699, 704, 729, 729, 784, 786, 792, 801, 813, 1021, 1022, 1032, 1053, 1059, 1068, 1084, 1098, 1101, 1110, 1122, 1129, 1150, 1151, 1154, 1156, 1162, 1176, 1180, 1188, 1217, 1245, 1289, 1302, 1312]}, "dispersion_cm-1": {"(ζ, 0, 0)": {"ζ = 0": [0, 0, 0, 108, 108, 132, 132, 140, 155, 198, 198, 202, 212, 213, 215, 221, 221, 259, 260, 264, "…", 1224, 1241, 1275, 1304, 1324], "ζ = 3/4*": [80, 84, 97, 112, 134, 141, 143, 150, 162, 170, 177, 191, 195, 205, 211, "…", 1205, 1253, 1287, 1298, 1322], "ζ = 3/2": [75, 106, 117, 123, 136, 140, 150, 154, 155, 164, 175, 175, 194, 203, 204, "…", 1201, 1254, 1296, 1298, 1309]}, "(ζ, ζ, 0)": {"ζ = 0": [0, 0, 0, 108, 108, 132, 132, 140, 155, 198, 198, 202, 212, 213, 215, 221, 221, 259, 260, 264, "…", 1224, 1241, 1275, 1304, 1324], "ζ = 1/3*": [73, 98, 114, 120, 129, 137, 141, 146, 161, 168, 171, 178, 188, 197, 217, "…", 1211, 1250, 1297, 1299, 1307], "ζ = 1/2": [75, 106, 117, 123, 136, 140, 150, 154, 155, 164, 175, 175, 194, 203, 204, "…", 1201, 1254, 1296, 1298, 1309]}, "(0, 0, ζ)": {"ζ = 0": [0, 0, 0, 108, 108, 132, 132, 140, 155, 198, 198, 202, 212, 212, 215, 221, 221, 259, 259, 264, 268, 268, 272, 279, "…", 1223, 1224, 1280, 1320, 1324], "ζ = 3/4*": [48, 48, 77, 113, 113, 132, 136, 136, 170, 189, 189, 202, 202, 207, 221, 233, 233, 251, 254, 254, 267, 267, 278, "…", 1207, 1246, 1281, 1303, 1334], "ζ = 3/2": [72, 72, 84, 117, 117, 145, 145, 166, 170, 170, 174, 197, 197, 213, 224, 240, 240, 251, 257, 257, 258, 267, 267, "…", 1201, 1260, 1285, 1287, 1337]}}, "density_of_states": {"bin_width_cm-1": 100, "percent_of_modes": [2, 10, 12, 13, 14, 9, 8, 6, 1, 0, 8, 11, 3, 1]}, "mean_frequency_cm-1": 586, "mean_frequency_by_element_cm-1": {"Si": 548, "P": 674, "O": 573}, "debye_temperature_of_the_mean_frequency_K": 1125, "widest_gap_cm-1": 204, "branch_groups": [{"branches": 78, "range_cm-1": [0, 742], "kinetic_energy_percent": {"O": 71, "Si": 15, "P": 14}}, {"branches": 5, "range_cm-1": [781, 813], "kinetic_energy_percent": {"Si": 42, "P": 31, "O": 27}}, {"branches": 20, "range_cm-1": [1017, 1189], "kinetic_energy_percent": {"O": 74, "P": 22}}, {"branches": 2, "range_cm-1": [1200, 1260], "kinetic_energy_percent": {"O": 75, "P": 17}}, {"branches": 3, "range_cm-1": [1275, 1337], "kinetic_energy_percent": {"O": 68, "P": 31}}], "zero_point_energy_meV_per_atom": 109.1, "vibrational_free_energy_meV_per_atom": {"50 K": 109, "100 K": 108, "200 K": 104, "298 K": 94, "600 K": 37, "1000 K": -88}, "vibrational_entropy_J_per_K_mol_atoms": {"50 K": 0.4, "100 K": 2.1, "200 K": 6.9, "298 K": 11.8, "600 K": 24.1, "1000 K": 35.4}, "isochoric_heat_capacity_J_per_K_mol_atoms": {"50 K": 1.1, "100 K": 4.1, "200 K": 10.1, "298 K": 14.3, "600 K": 20.6, "1000 K": 23.1}, "isochoric_specific_heat_at_298_K_J_per_g_K": 0.709, "mean_on_site_force_constant_N_per_m": {"Si": 606, "P": 1083, "O": 432}, "rms_displacement_along_one_axis_at_298_K_Å": {"Si": 0.061, "P": 0.058, "O": 0.082}, "rms_displacement_along_one_axis_at_0_K_Å": {"Si": 0.04, "P": 0.037, "O": 0.054}, "rms_displacement_by_axis_at_298_K_Å": {"Si": {"c": 0.062, "perpendicular to c": 0.061}, "P": {"c": 0.058, "perpendicular to c": 0.058}, "O": {"c": 0.082, "perpendicular to c": 0.082}}}, "ground_state": {"method": "r²SCAN", "program": "dft", "energy_above_hull_meV_per_atom": 0, "magnetic_order": "none"}, "notes_on_the_results": {"notes": ["The optical frequencies at Γ are without the shift of the longitudinal modes, which takes none above the highest.", "The zone's boundary is listed only where a wave doubles the cell. The softest mode there has 58% of its kinetic energy on O, 27% on P and 15% on Si, and moves the atoms mostly perpendicular to c. O moves furthest."]}, "run_times": {"this_property": ["r²SCAN single point (36 atoms, 32 k-points): 20 s on 4 vCPUs (AMD EPYC).", "r²SCAN single point, 168 runs: from 11 s (36 atoms, 32 k-points) to 34 s (72 atoms, 16 k-points) on 16 vCPUs (AMD EPYC), summing to 59 min.", "r²SCAN DFPT permittivity and Born charges with their ground state (36 atoms, 25 k-points, further k-points of its own for the field's response): 21 s on 16 vCPUs (AMD EPYC).", "phonopy, phonon spectrum and thermal properties from given force constants (36 atoms): 53 s on 4 vCPUs (Intel Xeon).", "phonopy, phonon density of states from given force constants (36 atoms): 20 s on 4 vCPUs (Intel Xeon).", "phonopy, phonon dispersion from given force constants (36 atoms): 2 s on 4 vCPUs (Intel Xeon).", "Together these used 16 vCPU-hours."]}}